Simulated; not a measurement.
{"formula": "La2MgIn9", "space_group": "P4/mmm", "property": "plasma frequency and Fermi velocity", "method": {"name": "r²SCAN", "program": "The DFT code and BoltzTraP2 26.3.1", "known_error": "In our tests on 28 metals, its plasma frequencies missed the measured ones by 13% in the median and were mostly too high, most of all in the magnets Fe and FeSn, at 1.7 and 2.6 times the measured."}, "notes": ["BoltzTraP2 interpolated the bands from 2940 irreducible k-points. The sums over the Fermi surface are at 300 K, without spin–orbit coupling. The plasma frequency is Drude's, unscreened. All electrons are taken to have one mean free path λ, which isn't calculated. Correlations that make electrons heavier are left out."], "structure": {"cell": {"a": 4.75, "c": 13.896}, "sites": [["La", "2g", 0, 0, 0.3247], ["Mg", "1a", 0, 0, 0], ["In", "1c", 0.5, 0.5, 0], ["In", "2e", 0, 0.5, 0.5], ["In", "2h", 0.5, 0.5, 0.3398], ["In", "4i", 0, 0.5, 0.1505]], "relaxed_in": "r²SCAN", "starting_structure": "a calculated one from the Alexandria database"}, "values": {"plasma_frequency_eV": 4.71, "rms_fermi_velocity_1e5_m_per_s": 7.0, "resistivity_times_mean_free_path_1e-16_ohm_m2": 17.2, "lowest_plasma_frequency_eV": 4.02, "highest_plasma_frequency_eV": 5.02, "resistivity_times_mean_free_path_along_best_axis_1e-16_ohm_m2": 15.9, "resistivity_times_mean_free_path_along_worst_axis_1e-16_ohm_m2": 20.3}, "ground_state": {"method": "r²SCAN", "program": "dft", "energy_above_hull_meV_per_atom": 18, "magnetic_order": "none"}, "notes_on_the_results": {"notes": ["The plasma frequency is 5.02 eV in the ab plane and 4.02 along c, with a root mean square of 4.71. On their own k-mesh, these sums have 0.45 states per eV and atom at the Fermi level.", "The resistivity times λ is 15.9 × 10⁻¹⁶ Ω m² in the ab plane and 20.3 along c, with a harmonic mean of 17.2."]}, "run_times": {"this_property": ["r²SCAN single point with band energies (12 atoms, 144 k-points, bands at 40 k-points): 23 s on 4 vCPUs (AMD EPYC).", "r²SCAN single point with band energies, 11 runs (12 atoms, 144 k-points): from 11 s (bands at 84 k-points) to 77 s (bands at 1,470 k-points) on 16 vCPUs (AMD EPYC), summing to 7.5 min.", "BoltzTraP2, band interpolation and Boltzmann transport, 6 runs (12 atoms, 8 bands): from 3 s (40 irreducible k-points) to 66 s (2,940 irreducible k-points) on 4 vCPUs (Intel Xeon), summing to 1.7 min.", "Together these used 2.1 vCPU-hours."]}}